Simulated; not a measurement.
{"formula": "Bi2MnTe4", "space_group": "R-3m", "property": "the elastic constants, and the bulk, shear and Young's moduli", "method": {"name": "small strains, starting from the crystal as relaxed in vdW-DF2", "program": "VASP 6.6.1", "run_in": "vdW-DF2", "as_run": ["VASP strained the relaxed crystal, in vdW-DF2."], "by_quantity": ["bulk modulus: vdW-DF2, Hill's mean"], "in_general": "The cell is strained slightly along each independent direction, its atoms are relaxed, and the elastic constants are read from the stresses, in the ground state's own method and magnetic order. The moduli are Hill's means for a dense polycrystal at 0 K. They say how a perfect crystal gives at first, and nothing of when it yields or breaks. Our DFT code, VASP or ABINIT gives the forces and stresses, and our own scripts fit the constants to them. Outside our DFT code they also relax the atoms, and they correct VASP's stress for its cutoff."}, "notes": ["VASP strained the relaxed crystal, in vdW-DF2."], "structure": {"cell": {"a": 4.51, "c": 43.328}, "sites": [["Bi", "6c", 0, 0, 0.4217], ["Mn", "3a", 0, 0, 0], ["Te", "6c", 0, 0, 0.1293], ["Te", "6c", 0, 0, 0.297]], "relaxed_in": "vdW-DF2", "starting_structure": "a measured one from the Crystallography Open Database"}, "values": {"bulk_modulus_in_GPa": 24, "shear_modulus_in_GPa": 12, "Young's_modulus_in_GPa": 30}, "notes_on_the_results": {"notes": ["Elastic constants in GPa (atoms relaxed under strains of about 1%, x along a and y in the plane of a and b, averaged over magnetic domains): C₁₁ = 48.7, C₁₂ = 22.6, C₁₃ = 14.8, C₃₃ = 28.3, C₄₄ = 11.1, C₁₄ = 1.8.", "A polycrystal, by Hill's mean: bulk modulus 24.3 GPa, shear modulus 11.7 GPa, Young's modulus 30.2 GPa, Poisson's ratio 0.29."]}, "run_times": {"this_calculation": ["The learned potential PET-OMat, finite-difference Hessian to precondition DFT's relaxation, 9 runs (14 atoms): 11 to 14 s each on 4 vCPUs (AMD EPYC), summing to 2.0 min.", "VASP, vdW-DF2 relaxation in a fixed cell for the elastic constants, 9 runs (14 atoms, 600 k-points, spin-polarised): from 87 min (3 steps) to 7.6 h (6 steps) on 16 vCPUs (AMD EPYC), summing to 41 h.", "VASP, vdW-DF2 single point for the elastic constants (14 atoms, 600 k-points, spin-polarised): 41 min on 16 vCPUs (AMD EPYC).", "Together these used 660 vCPU-hours."]}}